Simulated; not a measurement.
{"series": "Monolayers with Y on the site of a cation", "what_changes": "the host", "about": "These values are gathered from the members' own records, and the series may have further members that aren't given here. A pair of members is compared in the methods that have both. The methods disagree on it if two put it in opposite orders, each by more than any stated margin, and it's otherwise too close to tell if one is within that margin. Signs are counted likewise. A percentage is null where the mean size is within the margin. Agreement between methods doesn't show that they're right.", "quantities": [{"quantity": "the neutral defect's formation energy, with every element from its own phase, in eV", "methods_and_checks": ["Plane-wave DFT, of single defects or pairs in free-standing monolayers, in cells of 72 to 252 sites at Γ, with no spin–orbit coupling. Each charge's lowest shape and spin was searched for, and charged cells are corrected to a lone defect. HSE06, r²SCAN+rVV10 and rev-vdW-DF2 are relaxed on their own lattices. The screened hybrid, whose exact exchange follows the sheet's screening, is a single point on HSE06's structure. X_Y is X on a site of Y, v a vacancy, ad an adatom and i an interstitial. The levels missed their lab check, by about 15% of the gap against 12 that were measured on substrates, and ordered those no better than chance. HSE06's type of doping was right in 24 of 26 cases. No formation energy was checked against a measurement."], "members": [{"member": "Y_Mo in MoS₂", "HSE06": 1.39, "r²SCAN+rVV10": 0.93, "rev-vdW-DF2": 1.13}, {"member": "Y_W in WS₂", "HSE06": 1.12, "r²SCAN+rVV10": 0.68, "rev-vdW-DF2": 0.85}, {"member": "Y_Mo in MoSe₂", "note": "At the charge 0, r²SCAN+rVV10 has another shape or spin than HSE06, and rev-vdW-DF2 starts from that.", "HSE06": 0.46, "r²SCAN+rVV10": 0.11, "rev-vdW-DF2": 0.42}, {"member": "Y_Mo in MoTe₂", "HSE06": -0.57, "r²SCAN+rVV10": -0.78, "rev-vdW-DF2": -0.39}, {"member": "Y_B in h-BN", "note": "The defect bends or strains the whole cell, so its energies depend on the cell's size, and a substrate would change them.", "HSE06": 2.93, "r²SCAN+rVV10": 2.77, "rev-vdW-DF2": 2.69}, {"member": "Y_In in InSe", "HSE06": -1.64, "r²SCAN+rVV10": -1.56, "rev-vdW-DF2": -1.55}, {"member": "Y_Hf in HfS₂", "note": "A carrier spreads over the cell, so this value depends on the cell's size. In r²SCAN+rVV10 it moves by +0.21 eV from Γ to the zone's boundary. ", "HSE06": 0.91, "r²SCAN+rVV10": 0.56, "rev-vdW-DF2": 0.33}, {"member": "Y_Zr in ZrS₂", "note": "A carrier spreads over the cell, so this value depends on the cell's size. In r²SCAN+rVV10 it moves by +0.20 eV from Γ to the zone's boundary.", "HSE06": 0.92, "r²SCAN+rVV10": 0.58, "rev-vdW-DF2": 0.37}, {"member": "Y_Hf in HfSe₂", "note": "A carrier spreads over the cell, so this value depends on the cell's size. In r²SCAN+rVV10 it moves by +0.26 eV from Γ to the zone's boundary.", "HSE06": 0.0, "r²SCAN+rVV10": -0.28, "rev-vdW-DF2": -0.47}, {"member": "Y_Zr in ZrSe₂", "note": "A carrier spreads over the cell, so this value depends on the cell's size. In r²SCAN+rVV10 it moves by +0.25 eV from Γ to the zone's boundary.", "HSE06": 0.09, "r²SCAN+rVV10": -0.16, "rev-vdW-DF2": -0.34}, {"member": "Y_Pt in PtSe₂", "note": "Its reservoir is a metal that HSE06 suits poorly.", "HSE06": -2.44, "r²SCAN+rVV10": -2.95, "rev-vdW-DF2": -2.69}, {"member": "Y_Pt in PtS₂", "note": "Its reservoir is a metal that HSE06 suits poorly.", "HSE06": -2.51, "r²SCAN+rVV10": -3.08, "rev-vdW-DF2": -2.9}, {"member": "Y_Sn in SnS₂", "note": "In r²SCAN+rVV10 and rev-vdW-DF2 a carrier spreads over the cell, unlike in HSE06.", "HSE06": -2.34, "r²SCAN+rVV10": -2.53, "rev-vdW-DF2": -2.5}, {"member": "Y_Pd in PdSe₂", "note": "Its reservoir is a metal that HSE06 suits poorly.", "HSE06": -1.57, "r²SCAN+rVV10": -2.17, "rev-vdW-DF2": -1.81}, {"member": "Y_Mo in MoSSe", "HSE06": 0.71, "r²SCAN+rVV10": 0.31, "rev-vdW-DF2": 0.53}, {"member": "Y_W in WSSe", "HSE06": 0.43, "r²SCAN+rVV10": 0.02, "rev-vdW-DF2": 0.22}, {"member": "Y_W in WTe₂", "HSE06": -1.11, "r²SCAN+rVV10": -1.4, "rev-vdW-DF2": -1.01}], "agreement": {"margin": 0.1, "all methods": {"on_each_member's_sign": {"agree": 14, "disagree": 0, "too_close_to_tell": 3}, "on_each_pair's_order": {"agree": 123, "disagree": 2, "too_close_to_tell": 11}}, "r²SCAN+rVV10 against HSE06": {"on_each_member's_sign": {"agree": 14, "disagree": 0, "too_close_to_tell": 3}, "on_each_pair's_order": {"agree": 129, "disagree": 0, "too_close_to_tell": 7}, "mean_difference": -0.337, "mean_absolute_difference_as_percent_of_the_mean_size": 27.9, "mean_absolute_difference_in_changes_between_members_as_percent_of_their_mean_size": 10.6}, "rev-vdW-DF2 against HSE06": {"on_each_member's_sign": {"agree": 15, "disagree": 0, "too_close_to_tell": 2}, "on_each_pair's_order": {"agree": 124, "disagree": 2, "too_close_to_tell": 10}, "mean_difference": -0.229, "mean_absolute_difference_as_percent_of_the_mean_size": 21.9, "mean_absolute_difference_in_changes_between_members_as_percent_of_their_mean_size": 14.2}}}, {"quantity": "the (+1/0) level, in eV above the middle of each method's own gap", "methods_and_checks": ["Plane-wave DFT, of single defects or pairs in free-standing monolayers, in cells of 72 to 252 sites at Γ, with no spin–orbit coupling. Each charge's lowest shape and spin was searched for, and charged cells are corrected to a lone defect. HSE06, r²SCAN+rVV10 and rev-vdW-DF2 are relaxed on their own lattices. The screened hybrid, whose exact exchange follows the sheet's screening, is a single point on HSE06's structure. X_Y is X on a site of Y, v a vacancy, ad an adatom and i an interstitial. The levels missed their lab check, by about 15% of the gap against 12 that were measured on substrates, and ordered those no better than chance. HSE06's type of doping was right in 24 of 26 cases. No formation energy was checked against a measurement."], "members": [{"member": "Y_Mo in MoS₂", "note": "HSE06's gap is 2.22 eV.", "HSE06": -1.14, "screened hybrid": -1.11, "r²SCAN+rVV10": -1.05, "rev-vdW-DF2": -1.01}, {"member": "Y_W in WS₂", "note": "HSE06's gap is 2.36 eV.", "HSE06": -1.22, "screened hybrid": -1.2, "r²SCAN+rVV10": -1.12, "rev-vdW-DF2": -1.1}, {"member": "Y_Mo in MoSe₂", "note": "HSE06's gap is 1.98 eV. At the charge +1, r²SCAN+rVV10 has another shape or spin than HSE06, and rev-vdW-DF2 starts from that. At the charge 0, r²SCAN+rVV10 has another shape or spin than HSE06, and rev-vdW-DF2 starts from that.", "HSE06": -1.11, "screened hybrid": -1.07, "r²SCAN+rVV10": -0.99, "rev-vdW-DF2": -0.93}, {"member": "Y_Mo in MoTe₂", "note": "HSE06's gap is 1.57 eV.", "HSE06": -0.94, "screened hybrid": -0.88, "rev-vdW-DF2": -0.74}, {"member": "Y_B in h-BN", "note": "HSE06's gap is 5.67 eV.", "HSE06": -3.31, "screened hybrid": -3.19}, {"member": "Y_In in InSe", "note": "HSE06's gap is 2.27 eV.", "HSE06": -1.04, "screened hybrid": -1.07, "r²SCAN+rVV10": -1.1, "rev-vdW-DF2": -0.94}, {"member": "Y_Hf in HfS₂", "note": "HSE06's gap is 2.18 eV. A carrier spreads over the cell at one of the two charges, so this value depends on the cell's size. In r²SCAN+rVV10 it moves by +0.11 eV from Γ to the zone's boundary. ", "HSE06": -0.91, "screened hybrid": -1.11, "r²SCAN+rVV10": -1.45, "rev-vdW-DF2": -1.44}, {"member": "Y_Zr in ZrS₂", "note": "HSE06's gap is 2.05 eV. A carrier spreads over the cell at one of the two charges, so this value depends on the cell's size. In r²SCAN+rVV10 it moves by +0.11 eV from Γ to the zone's boundary. In HSE06 the charge 0 is never the lowest (negative U).", "HSE06": -0.52, "screened hybrid": -0.75, "r²SCAN+rVV10": -1.02, "rev-vdW-DF2": -1.07}, {"member": "Y_Hf in HfSe₂", "note": "No such level was found in or near the gap."}, {"member": "Y_Zr in ZrSe₂", "note": "No such level was found in or near the gap."}, {"member": "Y_Pt in PtSe₂", "note": "HSE06's gap is 1.98 eV.", "HSE06": -0.93, "screened hybrid": -0.82, "r²SCAN+rVV10": -0.76, "rev-vdW-DF2": -0.66}, {"member": "Y_Pt in PtS₂", "note": "HSE06's gap is 2.69 eV.", "HSE06": -1.19, "screened hybrid": -1.07, "r²SCAN+rVV10": -0.97, "rev-vdW-DF2": -0.87}, {"member": "Y_Sn in SnS₂", "note": "HSE06's gap is 2.52 eV. In r²SCAN+rVV10, rev-vdW-DF2 and r²SCAN+rVV10 with spin–orbit coupling a carrier spreads over the cell, unlike in HSE06. In HSE06 the charge 0 is never the lowest (negative U).", "HSE06": 0.34, "screened hybrid": 0.2, "r²SCAN+rVV10": -0.22, "rev-vdW-DF2": -0.09}, {"member": "Y_Pd in PdSe₂", "note": "HSE06's gap is 2.21 eV.", "HSE06": -0.16, "screened hybrid": -0.24, "r²SCAN+rVV10": -0.31, "rev-vdW-DF2": -0.28}, {"member": "Y_Mo in MoSSe", "note": "HSE06's gap is 2.10 eV. At the charge +1, r²SCAN+rVV10 has another shape or spin than HSE06, and rev-vdW-DF2 starts from that.", "HSE06": -1.05, "screened hybrid": -1.01, "r²SCAN+rVV10": -0.96, "rev-vdW-DF2": -0.92}, {"member": "Y_W in WSSe", "note": "HSE06's gap is 2.24 eV. At the charge +1, r²SCAN+rVV10 has another shape or spin than HSE06, and rev-vdW-DF2 starts from that.", "HSE06": -1.14, "screened hybrid": -1.11, "r²SCAN+rVV10": -1.04, "rev-vdW-DF2": -1.01}, {"member": "Y_W in WTe₂", "note": "HSE06's gap is 1.53 eV.", "HSE06": -0.89, "screened hybrid": -0.85, "r²SCAN+rVV10": -0.78, "rev-vdW-DF2": -0.72}], "agreement": {"margin": 0.1, "all methods": {"on_each_member's_sign": {"agree": 14, "disagree": 1}, "on_each_pair's_order": {"agree": 61, "disagree": 15, "too_close_to_tell": 29}}, "screened hybrid against HSE06": {"on_each_member's_sign": {"agree": 15, "disagree": 0}, "on_each_pair's_order": {"agree": 71, "disagree": 0, "too_close_to_tell": 34}, "mean_difference": -0.00467, "mean_absolute_difference_as_percent_of_the_mean_size": 8.1, "mean_absolute_difference_in_changes_between_members_as_percent_of_their_mean_size": 17.2}, "rev-vdW-DF2 against HSE06": {"on_each_member's_sign": {"agree": 13, "disagree": 0, "too_close_to_tell": 1}, "on_each_pair's_order": {"agree": 49, "disagree": 14, "too_close_to_tell": 28}, "mean_difference": 0.00857, "mean_absolute_difference_as_percent_of_the_mean_size": 26.9, "mean_absolute_difference_in_changes_between_members_as_percent_of_their_mean_size": 70.0}, "r²SCAN+rVV10 against HSE06": {"on_each_member's_sign": {"agree": 12, "disagree": 1}, "on_each_pair's_order": {"agree": 39, "disagree": 10, "too_close_to_tell": 29}, "mean_difference": -0.0623, "mean_absolute_difference_as_percent_of_the_mean_size": 24.1, "mean_absolute_difference_in_changes_between_members_as_percent_of_their_mean_size": 64.7}}}, {"quantity": "the (0/-1) level, in eV above the middle of each method's own gap", "methods_and_checks": ["Plane-wave DFT, of single defects or pairs in free-standing monolayers, in cells of 72 to 252 sites at Γ, with no spin–orbit coupling. Each charge's lowest shape and spin was searched for, and charged cells are corrected to a lone defect. HSE06, r²SCAN+rVV10 and rev-vdW-DF2 are relaxed on their own lattices. The screened hybrid, whose exact exchange follows the sheet's screening, is a single point on HSE06's structure. X_Y is X on a site of Y, v a vacancy, ad an adatom and i an interstitial. The levels missed their lab check, by about 15% of the gap against 12 that were measured on substrates, and ordered those no better than chance. HSE06's type of doping was right in 24 of 26 cases. No formation energy was checked against a measurement."], "members": [{"member": "Y_Mo in MoS₂", "note": "HSE06's gap is 2.22 eV.", "HSE06": -0.1, "screened hybrid": -0.09, "r²SCAN+rVV10": -0.14, "rev-vdW-DF2": -0.21}, {"member": "Y_W in WS₂", "note": "HSE06's gap is 2.36 eV.", "HSE06": -0.2, "screened hybrid": -0.19, "r²SCAN+rVV10": -0.21, "rev-vdW-DF2": -0.26}, {"member": "Y_Mo in MoSe₂", "note": "HSE06's gap is 1.98 eV. At the charge 0, r²SCAN+rVV10 has another shape or spin than HSE06, and rev-vdW-DF2 starts from that.", "HSE06": -0.06, "screened hybrid": -0.05, "r²SCAN+rVV10": -0.06, "rev-vdW-DF2": -0.15}, {"member": "Y_Mo in MoTe₂", "note": "HSE06's gap is 1.57 eV.", "HSE06": -0.04, "screened hybrid": -0.01, "r²SCAN+rVV10": -0.01, "rev-vdW-DF2": -0.06}, {"member": "Y_B in h-BN", "note": "HSE06's gap is 5.67 eV. In HSE06, the screened hybrid, r²SCAN+rVV10, rev-vdW-DF2 and r²SCAN+rVV10 with spin–orbit coupling electrons reach far into the cell's vacuum, so that state may not be bound.", "HSE06": 1.92, "screened hybrid": 2.09, "r²SCAN+rVV10": 1.6, "rev-vdW-DF2": 1.8}, {"member": "Y_In in InSe", "note": "No such level was found in or near the gap."}, {"member": "Y_Hf in HfS₂", "note": "HSE06's gap is 2.18 eV. A carrier spreads over the cell, so this is a shallow, band-like level whose depth is mostly set by the cell's size, above all in the screened hybrid. In r²SCAN+rVV10 it moves by -0.19 eV from Γ to the zone's boundary. ", "HSE06": -0.83, "screened hybrid": -0.86, "r²SCAN+rVV10": -0.59, "rev-vdW-DF2": -0.39}, {"member": "Y_Zr in ZrS₂", "note": "HSE06's gap is 2.05 eV. A carrier spreads over the cell, so this is a shallow, band-like level whose depth is mostly set by the cell's size, above all in the screened hybrid. In r²SCAN+rVV10 it moves by -0.18 eV from Γ to the zone's boundary. In HSE06 the charge 0 is never the lowest (negative U).", "HSE06": -0.8, "screened hybrid": -0.81, "r²SCAN+rVV10": -0.57, "rev-vdW-DF2": -0.38}, {"member": "Y_Hf in HfSe₂", "note": "HSE06's gap is 1.36 eV. A carrier spreads over the cell, so this is a shallow, band-like level whose depth is mostly set by the cell's size, above all in the screened hybrid. In r²SCAN+rVV10 it moves by -0.23 eV from Γ to the zone's boundary.", "HSE06": -0.47, "screened hybrid": -0.48, "r²SCAN+rVV10": -0.29, "rev-vdW-DF2": -0.1}, {"member": "Y_Zr in ZrSe₂", "note": "HSE06's gap is 1.21 eV. A carrier spreads over the cell, so this is a shallow, band-like level whose depth is mostly set by the cell's size, above all in the screened hybrid. In r²SCAN+rVV10 it moves by -0.22 eV from Γ to the zone's boundary.", "HSE06": -0.42, "screened hybrid": -0.41, "r²SCAN+rVV10": -0.27, "rev-vdW-DF2": -0.07}, {"member": "Y_Pt in PtSe₂", "note": "HSE06's gap is 1.98 eV.", "HSE06": -0.17, "screened hybrid": -0.02, "r²SCAN+rVV10": 0.04, "rev-vdW-DF2": 0.15}, {"member": "Y_Pt in PtS₂", "note": "HSE06's gap is 2.69 eV.", "HSE06": -0.26, "screened hybrid": -0.12, "r²SCAN+rVV10": 0.0, "rev-vdW-DF2": 0.1}, {"member": "Y_Sn in SnS₂", "note": "HSE06's gap is 2.52 eV. In r²SCAN+rVV10, rev-vdW-DF2 and r²SCAN+rVV10 with spin–orbit coupling a carrier spreads over the cell, unlike in HSE06. In HSE06 the charge 0 is never the lowest (negative U).", "HSE06": -0.83, "screened hybrid": -0.89, "r²SCAN+rVV10": -0.59, "rev-vdW-DF2": -0.37}, {"member": "Y_Pd in PdSe₂", "note": "HSE06's gap is 2.21 eV.", "HSE06": 0.29, "screened hybrid": 0.29, "r²SCAN+rVV10": 0.22, "rev-vdW-DF2": 0.16}, {"member": "Y_Mo in MoSSe", "note": "HSE06's gap is 2.10 eV.", "HSE06": -0.04, "screened hybrid": -0.03, "r²SCAN+rVV10": -0.06, "rev-vdW-DF2": -0.15}, {"member": "Y_W in WSSe", "note": "HSE06's gap is 2.24 eV.", "HSE06": -0.13, "screened hybrid": -0.12, "r²SCAN+rVV10": -0.13, "rev-vdW-DF2": -0.2}, {"member": "Y_W in WTe₂", "note": "HSE06's gap is 1.53 eV.", "HSE06": -0.06, "screened hybrid": -0.04, "r²SCAN+rVV10": -0.02, "rev-vdW-DF2": -0.05}], "agreement": {"margin": 0.1, "all methods": {"on_each_member's_sign": {"agree": 7, "disagree": 1, "too_close_to_tell": 8}, "on_each_pair's_order": {"agree": 68, "disagree": 15, "too_close_to_tell": 37}}, "screened hybrid against HSE06": {"on_each_member's_sign": {"agree": 10, "disagree": 0, "too_close_to_tell": 6}, "on_each_pair's_order": {"agree": 85, "disagree": 0, "too_close_to_tell": 35}, "mean_difference": 0.0287, "mean_absolute_difference_as_percent_of_the_mean_size": 10.3, "mean_absolute_difference_in_changes_between_members_as_percent_of_their_mean_size": 11.0}, "r²SCAN+rVV10 against HSE06": {"on_each_member's_sign": {"agree": 9, "disagree": 0, "too_close_to_tell": 7}, "on_each_pair's_order": {"agree": 82, "disagree": 2, "too_close_to_tell": 36}, "mean_difference": 0.07, "mean_absolute_difference_as_percent_of_the_mean_size": 30.8, "mean_absolute_difference_in_changes_between_members_as_percent_of_their_mean_size": 29.2}, "rev-vdW-DF2 against HSE06": {"on_each_member's_sign": {"agree": 7, "disagree": 1, "too_close_to_tell": 8}, "on_each_pair's_order": {"agree": 68, "disagree": 15, "too_close_to_tell": 37}, "mean_difference": 0.126, "mean_absolute_difference_as_percent_of_the_mean_size": 52.0, "mean_absolute_difference_in_changes_between_members_as_percent_of_their_mean_size": 45.5}}}]}